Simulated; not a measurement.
{"formula": "LiCr2F6", "space_group": "Pc", "property": "electric field gradients and quadrupole couplings", "method": {"name": "r²SCAN+U (U = 1 eV on Cr)", "program": "dft", "known_error": "In our tests on 74 crystals, none a known magnet or with a U, 83 quadrupole couplings lay typically 10% from the measured ones, but small ones can be far off, and in four salts with nearly degenerate d orbitals Fe's Mössbauer splittings were mostly 1.6 to 3 times too large."}, "notes": ["The gradients are for atoms at rest. Vzz is the tensor's principal value of largest size. A coupling is the size of eQVzz/h, for the isotope's tabulated quadrupole moment Q (Stone, IAEA, INDC(NDS)-0833, 2021). A site's number counts its element's sites in the structure's order.", "The gradients are those of the magnetic state, whose order, uneven filling of the orbitals or slight distortion can give a site a gradient or an asymmetry that the structure's symmetry forbids. Where it makes a site's atoms differ, the largest is given. An NQR line leaves out the hyperfine field of that order, which would split it.", "The remaining notes are on the crystal's structure and ground state.", "In our tests on five chlorides and bromides, the gap in r²SCAN with a U was up to 1.5 eV too narrow. We have tested no fluoride, whose gap may be several eV too narrow.", "r²SCAN+U can choose the wrong magnetic order, or give one to a crystal that really has none.", "With a U, an order of the d orbitals can distort a crystal far more than it really does."], "caution": "Some of these results are doubtful; see the notes after them.", "structure": {"cell": {"a": 4.643, "b": 4.662, "c": 10.335, "beta": 114.66}, "sites": [["Li", "2a", 0, 0.2329, 0], ["Cr", "2a", 0.3261, 0.2639, 0.3356], ["Cr", "2a", 0.6622, 0.2545, 0.6715], ["F", "2a", 0.0462, 0.0189, 0.8448], ["F", "2a", 0.271, 0.4715, 0.4804], ["F", "2a", 0.3682, 0.0565, 0.1798], ["F", "2a", 0.6235, 0.4434, 0.8356], ["F", "2a", 0.6704, 0.0788, 0.4937], ["F", "2a", 0.9809, 0.4449, 0.1769]], "relaxed_in": "r²SCAN+U (U = 1 eV on Cr)", "starting_structure": "a calculated one from the Alexandria database"}, "values": {"sites": {"Li": {"Vzz_1e21_V_per_m2": 0.062, "asymmetry": 0.93, "Vzz_axis": "towards a neighbouring F", "isotope": "7Li", "quadrupole_coupling_size_MHz": 0.06, "highest_NQR_line_MHz": 0.034}, "Cr1": {"Vzz_1e21_V_per_m2": 2.27, "asymmetry": 0.63, "isotope": "53Cr", "quadrupole_coupling_size_MHz": 8.22, "highest_NQR_line_MHz": 4.37}, "Cr2": {"Vzz_1e21_V_per_m2": -8.53, "asymmetry": 0.15, "isotope": "53Cr", "quadrupole_coupling_size_MHz": 30.9, "highest_NQR_line_MHz": 15.5}, "F1": {"Vzz_1e21_V_per_m2": 9.7, "asymmetry": 0.44}, "F2": {"Vzz_1e21_V_per_m2": 8.54, "asymmetry": 0.63}, "F3": {"Vzz_1e21_V_per_m2": 8.68, "asymmetry": 0.63}, "F4": {"Vzz_1e21_V_per_m2": 8.64, "asymmetry": 0.78}, "F5": {"Vzz_1e21_V_per_m2": -8.12, "asymmetry": 0.81}, "F6": {"Vzz_1e21_V_per_m2": 8.82, "asymmetry": 0.64}}}, "ground_state": {"method": "r²SCAN+U", "program": "dft", "energy_above_hull_meV_per_atom": 6, "magnetic_order": "ferromagnetic"}, "notes_on_the_results": {"notes": ["Where the asymmetry is near 1, Vzz's sign and axis say little.", "The remaining notes are on the crystal's structure and ground state.", "The crystal's relaxation began in space group P4_2/mnm with 18 atoms in the primitive cell, and didn't keep that symmetry.", "The lowest calculated mixture of competing phases rests on the fitted energy of Cr, with which that metal's compounds are usually off by 0.1 eV for each of its atoms, and seldom by over 0.3. Alloys and other metal-rich compounds of Cr are left out in r²SCAN+U, and one of them might lower the mixture.", "The electrons with a U may settle in several states, and this is the lowest that a search found in this cell."]}, "run_times": {"this_property": ["r²SCAN+U single point with electric field gradients (36 atoms, 96 k-points, spin-polarised): 3.0 min on 16 vCPUs (Intel Xeon)."]}}